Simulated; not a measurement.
{"formula": "B6P", "space_group": "R-3m", "property": "point defect", "of": {"defect": "O on P's site"}, "method": {"name": "DD-RSH-CAM supercell at one k-point, with the atoms held where r²SCAN left them after a search in PBEsol, and corrected for its size", "program": "VASP 6.6.1, with our DFT code for the band gap and the permittivities, our DFT code for the step to the valence-band top, and pydefect 0.10.1 for the correction", "known_error": "Seventeen donors' levels were 0.19 eV from measured ones on average, but the six deeper than 0.1 eV were 0.4 off and the worst 1.7. Any check of this hybrid's levels against measurement, here or in the notes, used r²SCAN's step from the supercell's highest filled level to the valence-band top. None was repeated with the hybrid's own step, which is used here. That step is calculated in our DFT code, and is taken to be the same in VASP."}, "notes": ["Charges from +1 to −1 were calculated, in a supercell of 112 atoms whose images lie 10.5 Å apart. There, at one mean-value k-point, away from Γ, VASP relaxed eleven defect structures with PBEsol, and then, with r²SCAN, the best at each charge that the defect held. A relaxation stops, often at its first step in the second functional, once it is predicted to gain under 4 meV more in the first or 8 meV in the second, and that gain is counted. One that runs out of steps may have up to 50 meV left. The size correction (after Kumagai and Oba) uses a static permittivity of 7.5 to 7.7 by axis.", "Only the nearest neighbours are listed, so longer bonds may be left out.", "The remaining notes are on the crystal's structure and ground state.", "The gap in r²SCAN is typically 20 to 30% too narrow, by our tests."], "structure": {"cell": {"a": 5.98, "c": 11.829}, "sites": [["B", "18h", 0.1046, 0.8954, 0.3826], ["B", "18h", 0.1555, 0.8445, 0.5284], ["P", "6c", 0, 0, 0.0949]], "relaxed_in": "r²SCAN", "starting_structure": "a calculated one from the Materials Project"}, "values": {"host_band_gap_eV": 3.36, "stable_charges": [1, 0, -1], "transition_levels": [{"charges": "+1/0", "above_valence_band_eV": 0.43, "below_conduction_band_eV": 2.93}, {"charges": "0/-1", "above_valence_band_eV": 2.23, "below_conduction_band_eV": 1.13}]}, "ground_state": {"method": "r²SCAN", "program": "our DFT code", "energy_above_hull_meV_per_atom": 0, "magnetic_order": "none"}, "notes_on_the_results": {"notes": ["VASP then ran DD-RSH-CAM on three of the defect's structures and on the perfect cell, with the atoms held. Those are the states that were stable in r²SCAN or might become so, and the hybrid hasn't tested any other charge. The valence-band top is the perfect cell's highest level, moved by DD-RSH-CAM's own step from its k-point to the true top, and the gap of 3.4 eV is DD-RSH-CAM's by our DFT code. The step from the perfect cell's highest filled level to the valence-band top is 0.48 eV, by two DD-RSH-CAM runs in our DFT code on r²SCAN's structures: the perfect supercell at its one k-point, and the crystal's own cell on a k-mesh. Having only one k-point shifts that level, usually downwards through the exact exchange, and counting the step from it cancels that error. DD-RSH-CAM's share of exact exchange falls from 100% at short range to 14% at long range, which is the inverse of the crystal's electronic permittivity, and is half way between at 0.3 Å.", "As the Fermi level rises through the gap, the defect's charge goes from +1 to 0, then −1. (+1/0) lies 0.43 eV above the valence-band top and 2.93 eV below the conduction-band bottom. (0/−1) lies 2.23 eV above the valence-band top and 1.13 eV below the conduction-band bottom.", "Counting from the valence-band top, the study from r²SCAN's energies, in HSE06's gap of 3.2 eV, has (+1/0) at 0.46 eV; (0/−1) at 2.24 eV. That puts (+1/0) 2.76 eV and (0/−1) 0.98 eV below HSE06's conduction-band bottom.", "At a charge of +1, it has 3 B at 1.65 Å, where P had 3 B at 1.91 Å and 1 P at 2.24 Å (of which 1 P is now 3.01 Å away), and lies 0.4 Å off the site. At a charge of 0, with one unpaired electron and 64% of the atoms' spin on one P, it has 3 B at 1.64 Å, where P had 3 B at 1.91 Å and 1 P at 2.24 Å (of which 1 P is now 2.94 Å away), and lies 0.5 Å off the site. At a charge of −1, it has 3 B at 1.63 Å, where P had 3 B at 1.91 Å and 1 P at 2.24 Å (of which 1 P is now 2.92 Å away), and lies 0.6 Å off the site."]}, "run_times": {"this_property": ["Our DFT code, r²SCAN DFPT permittivity and Born charges with their ground state (14 atoms, 5×5×5 k-mesh, further k-points of its own for the field's response): 12 s on 16 vCPUs (Intel Xeon).", "Our DFT code, RPA@r²SCAN dielectric matrix at one q-point with its ground state (14 atoms, 4 k-points, 1,096 empty bands, 150 eV screening cutoff): 6 s on 16 vCPUs (AMD EPYC).", "Our DFT code, DD-RSH-CAM single point (14 atoms, 80 k-points): 18 s on 16 vCPUs (Intel Xeon).", "Our DFT code, DD-RSH-CAM's screened stand-in single point with band energies (14 atoms, 80 k-points, bands at 4 k-points): 16 s on 16 vCPUs (AMD EPYC).", "Our DFT code, r²SCAN single point (14 atoms, 80 k-points): 5 s on 4 vCPUs (Intel Xeon 6975P-C).", "Our DFT code, HSE06 single point with band energies (14 atoms, 80 k-points, bands at 4 k-points): 27 s on 16 vCPUs (AMD EPYC).", "Our DFT code, r²SCAN single point with band energies (14 atoms, 175 k-points, bands at 4 k-points): 13 s on 4 vCPUs (AMD EPYC 7571).", "Our DFT code, r²SCAN DFPT Γ-point phonons, permittivity and Born charges with their ground state (14 atoms, 5×5×5 k-mesh, further k-points of its own for the field's response): 17 s on 16 vCPUs (AMD EPYC).", "pydefect, finite-size charge corrections, 12 runs: 2 to 3 s each on 4 vCPUs (AMD EPYC), summing to 33 s.", "Our DFT code, DD-RSH-CAM single point of the perfect supercell for the step to the valence-band top (112 atoms, 1 k-point): 8 s on 16 vCPUs (Intel Xeon).", "Our DFT code, DD-RSH-CAM single point with band edges for the step to the valence-band top (14 atoms, 216 k-points): 7 s on 16 vCPUs (Intel Xeon).", "Its runs, timed or not, include those on the perfect crystal, and the semilocal search for the defect's structures."]}}